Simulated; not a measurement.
{"material": "amorphous Si₉₄Ge₆ oxide", "nominal_atomic_percent": {"Ge": 2.0, "O": 66.67, "Si": 31.33}, "how_its_cells_were_made": "The learned potential PET-MAD-S 1.6 cooled 6 melts of about 99 atoms (starting temperature 4200 to 4500 K) at 92 to 99 K/ps, with its pressure corrected to DFT's, to 45% of their starting temperature, and then to 300 K in a few ps. VASP, in r²SCAN+rVV10 without spin, then relaxed each glass's atoms and volume at 0 K. Springs kept the hot anions from pairing. So fast a quench leaves more disorder than a real glass has, and the composition may really crystallise or unmix.", "cell": "Number 4 of 6. One cell's values scatter about the glass's.", "atoms_in_the_cell": {"Ge": 2, "O": 66, "Si": 31}, "structure": {"method": "A learned potential's quench, last relaxed in r²SCAN+rVV10 by our DFT code.", "cubic_cell_side_angstrom": 11.737, "positions_angstrom": {"Ge": [[7.9, 1.5, 7.89], [9.52, 7.79, 8.99]], "O": [[4.69, 6.97, 7.68], [6.88, 3.49, 2.2], [9.07, 2.65, 0.76], [5.36, 11.26, 11.38], [6.31, 1.64, 8.7], [2.68, 2.64, 8.88], [5.09, 5.15, 1.0], [2.6, 8.85, 0.99], [7.63, 6.9, 5.39], [2.85, 8.41, 3.49], [0.11, 4.8, 4.08], [6.86, 8.5, 3.5], [7.14, 6.52, 11.23], [0.1, 6.42, 6.24], [3.67, 1.17, 4.2], [7.37, 8.71, 0.88], [1.57, 11.01, 0.17], [2.85, 2.52, 6.29], [5.04, 7.31, 5.06], [10.45, 6.42, 9.51], [2.5, 11.61, 6.18], [9.49, 3.5, 4.61], [1.69, 4.68, 7.5], [3.61, 9.14, 6.4], [0.96, 9.33, 10.07], [8.0, 2.65, 6.59], [1.3, 7.25, 8.37], [10.61, 2.8, 6.89], [2.08, 1.79, 2.09], [10.19, 4.84, 11.54], [0.72, 9.75, 2.53], [6.92, 3.73, 11.38], [9.82, 4.58, 2.26], [1.25, 9.6, 5.14], [10.77, 8.8, 8.35], [6.97, 1.23, 0.77], [2.48, 4.06, 0.89], [6.42, 5.86, 3.31], [2.97, 6.4, 1.87], [6.0, 8.87, 10.37], [9.16, 5.04, 6.72], [0.41, 7.5, 3.8], [3.51, 9.75, 10.34], [5.65, 5.24, 9.56], [6.64, 5.31, 7.16], [8.34, 7.33, 7.81], [5.22, 10.86, 8.75], [4.85, 0.77, 6.62], [2.66, 6.71, 6.1], [9.93, 6.19, 4.34], [4.62, 1.1, 1.71], [4.96, 8.24, 1.82], [4.26, 4.33, 7.56], [1.37, 9.79, 7.65], [8.32, 4.87, 9.6], [0.25, 1.59, 8.87], [2.19, 0.09, 9.56], [2.9, 11.08, 2.46], [6.14, 10.69, 2.07], [9.34, 1.56, 8.85], [7.32, 11.68, 7.26], [1.59, 2.08, 11.17], [4.28, 4.24, 3.0], [10.74, 3.81, 9.27], [11.71, 3.09, 1.16], [8.63, 8.52, 10.3]], "Si": [[5.79, 4.66, 2.43], [7.97, 6.15, 6.77], [6.48, 7.14, 4.31], [5.81, 0.3, 7.83], [1.68, 1.61, 9.63], [7.27, 8.14, 11.1], [10.25, 3.74, 0.96], [6.96, 5.08, 10.49], [9.9, 4.98, 9.97], [5.78, 0.18, 1.06], [5.29, 5.48, 8.0], [1.9, 10.22, 1.53], [2.06, 10.47, 10.44], [3.59, 4.93, 1.65], [10.69, 2.42, 8.47], [1.53, 2.74, 0.89], [1.29, 8.82, 3.75], [2.24, 10.03, 6.33], [1.46, 6.24, 7.1], [2.86, 3.54, 7.54], [10.22, 4.67, 3.78], [6.34, 9.07, 2.07], [0.64, 8.73, 8.6], [7.45, 2.77, 0.84], [3.48, 1.1, 5.81], [3.4, 7.93, 2.04], [4.03, 7.56, 6.3], [5.06, 10.17, 10.21], [9.32, 3.51, 6.21], [11.53, 6.32, 4.67], [3.31, 0.9, 2.65]]}}, "density": {"method": "The volume that VASP's r²SCAN+rVV10 gave after the learned potential's quench.", "known_error": "It was 4% from the measured density (root mean square) in 45 oxide glasses and dense films.", "caution": "Some of these results are doubtful; see the notes after them.", "g_per_cm3": 2.13, "notes_on_the_results": {"caution": ["In this cell, 12% of the volume lies over 2.2 Å from any atom, where another cell of this glass has 4%. Such holes can put the density, the conductivity and the dielectric constants far under a dense film's."]}}, "thermal_conductivity": {"method": "Calculated by the harmonic theory of Allen and Feldman, in r²SCAN+rVV10 without spin, by our plane-wave PAW DFT code. That relaxed the cell's atoms again at its volume, to 0.003 eV/Å, and found its force constants by perturbation theory, at 500 eV and Γ. They were interpolated to 4×4×4 wavevectors, with the long-ranged forces of the Born charges. A mode's diffusivity sums its couplings to the others by the heat flux, and we gave that sum's delta function a Gaussian's standard deviation of 1.5 meV, which is four spacings of the lower half of the modes. The modes have Bose–Einstein statistics, and the structure is frozen at every temperature. Anharmonicity, the long free paths of sound waves, any electrons' heat and a film's interfaces are left out.", "known_error": "It usually reads low, and it failed its check on films. For about 55 bulk oxide glasses at room temperature, it gave a median 0.8 of the measured value, and 0.65 to 1.1 for eight in ten. About a quarter of those were measured as diffusivities, which we multiplied by our own heat capacities. For 19 oxide and nitride films the median was 0.8 too, but that range was 0.5 to 1.6, and it predicted the changes between one laboratory's films no better than assuming none. In–Zn and In–Ga–Zn oxides read 0.45 to 0.75, and no oxide of Hf or Zr could be checked. Other temperatures are nearly unchecked, and the cold values can be much lower still, as Si₃N₄'s was at 100 K.", "at_300_k_w_per_m_k": 0.862, "along_x_y_and_z_at_300_k_w_per_m_k": [0.789, 0.873, 0.924], "by_temperature_w_per_m_k": {"100 K": 0.459, "150 K": 0.619, "200 K": 0.727, "250 K": 0.804, "300 K": 0.862, "400 K": 0.94, "500 K": 0.989, "600 K": 1.02}}, "dielectric_response": {"method": "Perturbation theory in r²SCAN+rVV10 by our DFT code, on a shifted 2×2×2 mesh, with the ions' part from the harmonic modes at Γ. One soft mode can dominate that part in a cell.", "known_error": "These weren't themselves checked against measurements. In 356 oxide cells both constants were a median 2% above those of a method in VASP, whose static constant erred by about 25% against measured oxides. That one was 1.6 to 1.8 times too high for five of nine films with much La or Zr, and only 0.4 to 0.6 of the four highest measured constants, those of Nb₂O₅, SrTa₂O₆, LaLuO₃ and a bismuth borate.", "electronic_dielectric_constant": 2.05, "static_dielectric_constant": 3.55, "mean_born_charges_e": {"Ge": 2.93, "O": -1.57, "Si": 3.16}}, "run_times": ["r²SCAN+rVV10 relaxation, perturbation theory with a field and Allen–Feldman sums in our DFT code (99 atoms): 809 s on 16 vCPUs (AMD EPYC)."]}